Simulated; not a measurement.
{"formula": "YPt2O4", "space_group": "I4_1/a", "property": "relaxed structure and formation energy", "method": {"name": "r²SCAN", "program": "dft", "known_error": "On oxides and halides in our tests, it missed measured formation enthalpies by 0.07 eV per atom and volumes by 1% on average. Its competing phases and elements may have used any of our builds. Put on one zero, their energies agreed within 0.13 meV per atom in nine of ten, but about one magnetic run in fifty ended in another state."}, "notes": ["A learned potential took the relaxation's first steps, and DFT finished it. No distortion of lower symmetry was looked for, except any that an order of spins or orbitals brings, so the crystal may be unstable against one.", "The values with spin–orbit coupling rest on a further run, with no atom moved. All the others leave it out.", "The hull is built from a list of measured and predicted phases of these elements, in the same method. Most of those were relaxed by a learned potential and then loosely by DFT, which in a few left the potential's cell as it was.", "In our tests the cohesive energies of 22 transition metals missed by 0.4 eV per atom on average, and a compound carries its elements' errors in proportion.", "The states at the Fermi level are averaged over about 0.1 eV.", "The formation energy is relative to hcp Y (ferromagnetic in r²SCAN, unlike the real metal; the moments lower that metal by about 40 meV per Y atom), fcc Pt and O₂ molecules.", "Our list of phases has no other structure of this formula, so none was compared."], "caution": "Some of these results are doubtful; see the notes after them.", "structure": {"origin_choice": 2, "cell": {"a": 5.781, "c": 10.075}, "sites": [["Y", "4a", 0, 0.25, 0.125], ["Pt", "8d", 0, 0, 0.5], ["O", "16f", 0.1603, 0.0602, 0.3243]], "relaxed_in": "r²SCAN", "before_relaxation": {"source": "a guess, made by putting other elements into another crystal's structure, and relaxing or resizing it with learned potentials", "space_group": "I4_1/a", "origin_choice": 2, "cell": {"a": 5.8, "c": 10.053}, "sites": [["Y", "4a", 0, 0.25, 0.125], ["Pt", "8d", 0, 0, 0.5], ["O", "16f", 0.16, 0.0598, 0.3238]]}}, "values": {"formation_energy_eV_per_atom": -1.819, "energy_above_hull_meV_per_atom": 18, "cohesive_energy_eV_per_atom": 5.65, "band_gap_eV": 0.0, "states_at_fermi_level_per_eV_per_atom": 0.28, "unenhanced_sommerfeld_coefficient_mJ_per_K2_per_mol_of_atoms": 0.65, "density_g_per_cm3": 10.71, "volume_Å3_per_atom": 12.03, "magnetic_order": "none", "list_of_orders": [{"order": "parallel spins", "energy_meV_per_magnetic_atom": -0.8}, {"order": "no moments", "energy_meV_per_magnetic_atom": 0}], "formation_energy_with_spin_orbit_eV_per_atom": -1.829, "band_gap_with_spin_orbit_eV": 0.0, "states_at_fermi_level_with_spin_orbit_per_eV_per_atom": 0.22, "dimensions_of_bonding": 3, "is_polar": false, "nearest_neighbours_Å": {"Pt–O": 2.01, "Y–O": 2.31}, "neighbours": {"Y": "8 O (4 at 2.31 and 4 at 2.47 Å) [distorted YO₈ triangular dodecahedron]", "Pt": "4 O (2 at 2.01 and 2 at 2.03 Å) and 2 Pt at 2.89 Å [PtO₄ square, angles 83 to 97°]", "O": "2 Pt at 2.01 and 2.03 Å (107° apart) and 2 Y at 2.31 and 2.47 Å"}, "shortest_distances_of_other_pairs_Å": {"Y–Pt": 3.47, "Y–Y": 3.83}, "lowest_mixture_of_other_formulas": [{"formula": "Y2Pt2O7", "space_group": "Fd-3m", "share_of_atoms": 0.786, "formation_energy_eV_per_atom": -2.247, "structure_is_from": "the Materials Project"}, {"formula": "Pt3O4", "space_group": "Pm-3n", "share_of_atoms": 0.125, "formation_energy_eV_per_atom": -0.575, "structure_is_from": "the Materials Project"}, {"formula": "Pt", "share_of_atoms": 0.089}], "energy_above_that_mixture_meV_per_atom": 18}, "notes_on_the_results": {"notes": ["Through its 8 O, Y shares edges with 4 Y and 4 Pt, and corners with 8 Pt. Through its 4 O, Pt shares edges with 2 Y, and corners with 4 Y and 4 Pt (Pt–O–Pt 107°).", "The relaxed crystal is itself among the listed phases, one built by analogy with a form of YPd₂O₄.", "This is the lowest state found from seven collinear starts. The list's distances and energies, per Pt, are from rougher runs with fewer k-points, on the structure relaxed from parallel spins. The differences below zero are too small for those runs to tell, and the lowest had no final run.", "Its electrons could fill whole bands, but these overlap the next by at least 1.32 eV."]}, "run_times": {"relaxation_and_ground_state": ["The learned potential PET-MAD, first guess at the structure, which DFT may not use (14 atoms): 10 s on 4 vCPUs (Intel Xeon).", "r²SCAN single point, 5 runs (14 atoms): from 8 s (5×5×5 k-mesh, light settings) to 12 s (5×5×5 k-mesh, spin-polarised, light settings) on 4 vCPUs (AMD EPYC), summing to 50 s.", "r²SCAN single point, 6 runs: from 7 s (14 atoms, 5×5×5 k-mesh, spin-polarised, light settings) to 24 s (28 atoms, 64 k-points, spin-polarised, light settings) on 16 vCPUs (AMD EPYC), summing to 81 s.", "r²SCAN relaxation, 2 runs (14 atoms, 245 k-points, spin-polarised, 5 steps): 12 to 15 s each on 16 vCPUs (AMD EPYC).", "r²SCAN single point with band energies (14 atoms, 245 k-points, bands at 242 k-points): 12 s on 16 vCPUs (AMD EPYC).", "r²SCAN single point with density of states (14 atoms, 5×5×5 k-mesh, 10×10×10 k-mesh for the density of states): 10 s on 16 vCPUs (AMD EPYC).", "r²SCAN+SOC single point with density of states (14 atoms, 5×5×5 k-mesh, 10×10×10 k-mesh for the density of states): 21 s on 16 vCPUs (AMD EPYC).", "Together these used 44 vCPU-minutes."]}}